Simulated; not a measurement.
{"formula": "Ti3SeBr4Cl3", "space_group": "P3", "property": "orbital make-up of the electronic states", "method": {"name": "r²SCAN+U+rVV10 (U = 1.4 eV on Ti), with Löwdin's projections of the states", "program": "our DFT code", "known_error": "In our tests on eleven compounds of Cr to Ni, VASP's U, which acts on other orbitals than our DFT code's, gave the d states 1 to 9 points more of the valence edge, in one made the lowest empty state another band's, and moved the d states' centre up by up to 0.4 eV and the anion's p down by up to 0.6 in the five where those were compared, while another choice of orbitals often changes a share by 10 to 60% of itself."}, "notes": ["Our DFT code projects the states on free atoms' orbitals, made orthogonal by Löwdin's method, and our own script averages over energy, so counts and shares are approximate.", "A shell's centre is the mean energy of the middle 80% of its filled states, over all its element's atoms, and its marks are the means around their 10% and 90% points. Its count includes its share of the bonds, so a formally empty shell has one too.", "Energies are from the valence-band top, and states are counted down to −17 eV. A shell may have gaps between its marks, so its centre is a mean and needn't be a level. Weight in a distant band can pull a mark far out, and the centre too.", "The U lowers the filled states of the shell that it acts on and raises the empty ones, so these figures depend on its size.", "The shares of the highest filled and the lowest empty state are means over any states that are degenerate with them. Those within 0.3 eV can differ, since a flatter band nearby can outweigh that state.", "The rest of the states lies in shells that aren't named, such as most elements' outer s, or in no orbital, as between the atoms. Most metals' empty p shells aren't projected on, so their neighbours' counts and shares take in part of that weight.", "These states are calculated without spin–orbit coupling, which would split Br 4p and Se 4p.", "The remaining notes are on the crystal's structure and ground state.", "In our tests on five chlorides and bromides, the gap in r²SCAN with a U was up to 1.5 eV too narrow.", "r²SCAN+U+rVV10 can choose the wrong magnetic order, or give one to a crystal that really has none.", "A U can give moments to a compound with one d electron that really has none, as it does the metal SrVO₃, and VO₂, whose ions really pair.", "With a U, an order of the d orbitals can distort a crystal far more than it really does."], "caution": "The crystal's structure or ground state is in some doubt; see the notes after the results.", "values": {"filled_shells": {"Ti 3d": {"electrons_per_atom": 2.5, "centre_eV": -2.32, "lower_mark_eV": null, "upper_mark_eV": -0.2}, "Se 4p": {"electrons_per_atom": 4.6, "centre_eV": -1.92, "lower_mark_eV": -3.9, "upper_mark_eV": -0.8}, "Br 4p": {"electrons_per_atom": 5.4, "centre_eV": -3.09, "lower_mark_eV": -4.6, "upper_mark_eV": -1.5}, "Cl 3p": {"electrons_per_atom": 5.4, "centre_eV": -3.63, "lower_mark_eV": -4.8, "upper_mark_eV": -2.1}}, "shares_within_0.3_eV_of_the_valence_band_top_percent": {"Ti 3d": 72, "Se 4p": 13, "Br 4p": 10, "Cl 3p": 3, "the rest": 2}, "shares_within_0.3_eV_of_the_conduction_band_bottom_percent": {"Ti 3d": 90, "Br 4p": 5, "Cl 3p": 3, "Se 4p": 1, "the rest": 2}, "shares_of_the_highest_filled_state_percent": {"Ti 3d": 68, "Se 4p": 15, "Br 4p": 12, "Cl 3p": 3, "the rest": 1}, "shares_of_the_lowest_empty_state_percent": {"Ti 3d": 92, "Cl 3p": 3, "Br 4p": 2, "Se 4p": 1, "the rest": 2}, "other_spins_edge_below_the_valence_band_top_eV": 1.08, "other_spins_edge_above_the_conduction_band_bottom_eV": 0.46, "top_and_bottom_have_opposite_spins": false}, "structure": {"cell": {"a": 7.323, "c": 6.097}, "sites": [["Ti", "3d", 0.1589, 0.3234, 0], ["Se", "1a", 0, 0, 0.7526], ["Br", "1b", "1/3", "2/3", 0.2661], ["Br", "3d", 0.3312, 0.1736, 0.2516], ["Cl", "3d", 0.0188, 0.5064, 0.7896]], "relaxed_in": "r²SCAN+U+rVV10 (U = 1.4 eV on Ti)", "starting_structure": "a calculated one, made by putting other elements into a structure from the Materials Project or the Crystallography Open Database and relaxing it with the learned potential PET-OMat"}, "ground_state": {"method": "r²SCAN+U+rVV10", "program": "our DFT code", "energy_above_hull_meV_per_atom": 14, "magnetic_order": "ferromagnetic", "kind_of_order_is_decided_in_this_method": false}, "notes_on_the_results": {"notes": ["Part of Ti 3d lies far down, among the s bands, which pull its lower mark down to −6.5 eV, so that isn't given as a value.", "The remaining notes are on the crystal's structure and ground state.", "The crystal's relaxation began in space group P3m1 with 11 atoms in the primitive cell, and didn't keep that symmetry.", "The magnetic order is undecided, since an order that lay near or below parallel spins in rougher runs has no final run on this structure.", "The electrons with a U may settle in several states, and this is the lowest that a search found in this cell."]}, "run_times": {"this_property": ["Our DFT code, r²SCAN+U+rVV10 single point with density of states (22 atoms, 36 k-points, 441-point k-mesh for the density of states, spin-polarised): 13 min on 16 vCPUs (Intel Xeon)."]}}